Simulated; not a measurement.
{"formula": "Sr2CuAg4Al5", "space_group": "Amm2", "property": "orbital make-up of the electronic states", "method": {"name": "r²SCAN, with Löwdin's projections of the states", "program": "our DFT code", "known_error": "In our tests on 61 crystals, our DFT code and VASP agreed within 0.05 eV on a centre and 1 point on a share nine times in ten, but another choice of orbitals often changes a share by 10 to 60% of itself, and typically moves a centre by 0.1 eV, or by 0.3 for an early metal's d and 0.7 for a metal's p."}, "notes": ["Our DFT code projects the states on free atoms' orbitals, made orthogonal by Löwdin's method, and our own script averages over energy, so counts and shares are approximate.", "A shell's centre is the mean energy of the middle 80% of its filled states, over all its element's atoms, and its marks are the means around their 10% and 90% points. Its count includes its share of the bonds, so a formally empty shell has one too.", "Energies are from the Fermi level, and states are counted down to −12 eV, or −17 for Al 3p. A shell may have gaps between its marks, so its centre is a mean and needn't be a level. Weight in a distant band can pull a mark far out, and the centre too.", "Densities of states are of both spins, and are converged to about 5%, except beside narrow peaks and in dips. Those at the Fermi level are averaged over about 0.1 eV, so beside a steep edge they take in its tail.", "The rest of the states lies in shells that aren't named, such as most elements' outer s, or in no orbital, as between the atoms. Most metals' empty p shells aren't projected on, so their neighbours' counts and shares take in part of that weight.", "The empty d shell of Sr is projected on for the shares, and not for the counts.", "The d shell of Sr is wide enough to take in part of the neighbours' states, so its weight at the Fermi level can be too high."], "values": {"filled_shells": {"Cu 3d": {"electrons_per_atom": 9.8, "centre_eV": -3.27, "lower_mark_eV": -4.1, "upper_mark_eV": -2.6}, "Ag 4d": {"electrons_per_atom": 9.8, "centre_eV": -5.51, "lower_mark_eV": -6.3, "upper_mark_eV": -4.5}, "Al 3p": {"electrons_per_atom": 2.7, "centre_eV": -3.12, "lower_mark_eV": -7.0, "upper_mark_eV": -0.6}}, "states_at_the_fermi_level_per_eV_per_atom": 0.3, "mean_states_per_eV_per_atom_in_ranges_from_the_fermi_level": {"−1.5 to 0 eV": 0.38, "−0.3 to 0 eV": 0.31, "0 to 0.3 eV": 0.33, "0 to 1.5 eV": 0.27}, "shares_at_the_fermi_level_percent": {"Al 3p": 42, "Sr 4d": 27, "Ag 4d": 4, "Cu 3d": 2, "the rest": 25}, "states_at_the_fermi_level_per_eV_per_atom_of_its_element": {"Sr 4d": 0.49, "Cu 3d": 0.071, "Ag 4d": 0.04, "Al 3p": 0.3}}, "structure": {"cell": {"a": 5.427, "b": 10.468, "c": 8.668}, "sites": [["Sr", "2a", 0, 0, 0], ["Sr", "2b", 0.5, 0, 0.3636], ["Cu", "2a", 0, 0, 0.6231], ["Ag", "4d", 0, 0.1845, 0.3974], ["Ag", "4e", 0.5, 0.1887, 0.9506], ["Al", "2b", 0.5, 0, 0.7564], ["Al", "8f", 0.2455, 0.2058, 0.6718]], "relaxed_in": "r²SCAN", "starting_structure": "a calculated one, made by putting other elements into a structure from the Materials Project or the Crystallography Open Database and relaxing it with the learned potential PET-OMat"}, "ground_state": {"method": "r²SCAN", "program": "our DFT code", "energy_above_hull_meV_per_atom": 17, "magnetic_order": "none"}, "notes_on_the_results": {"notes": ["Within 1.5 eV of the Fermi level the density of states, per eV and atom and averaged over about 0.1 eV, is highest (0.46) at −1.15 eV. Within 1.5 eV of the Fermi level it is lowest (0.18) at +0.55 eV."]}, "run_times": {"this_property": ["Our DFT code, r²SCAN single point with density of states, 2 runs (12 atoms, 252 k-points, 1,200-point k-mesh for the density of states): 55 to 63 s each on 16 vCPUs (AMD EPYC).", "Of these, the runs added for the analysis of the shells (methods run: r²SCAN) used 17 vCPU-minutes.", "Of these, the runs added for the analysis of the Fermi level (methods run: r²SCAN) used 15 vCPU-minutes.", "A calculation may also rest on runs that weren't added for it."]}}